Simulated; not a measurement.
{"formula": "MgGaRhO4", "space_group": "Imma", "property": "Seebeck coefficient against doping and temperature", "of": {"carriers": "electrons"}, "method": {"name": "Boltzmann equation at a constant relaxation time, on r²SCAN's bands with spin–orbit coupling", "program": "The DFT code and BoltzTraP2 26.3.1", "known_error": "In our only tests with gaps over 1 eV in r²SCAN, on three oxides and TiCoSb, whose gaps reach 2.2 eV, it fell short of all 14 measured coefficients, typically by a third."}, "notes": ["BoltzTraP2 interpolated the bands from 124 k-points that symmetry leaves distinct, and misses further points near the edges by about 1 meV.", "Each mass is that of one parabolic band with as many electrons and the same conductivity or Seebeck coefficient. Those are of the electrons alone, and count the undoped crystal's own among them.", "The values without an axis are for grains of all orientations side by side.", "While one sign of carrier conducts, the coefficient depends on how the relaxation time changes with energy, and not on its length. The second set of values has scattering in proportion to the density of states, which in doped crystals missed measurements by more, nearly always falling short, and sometimes had the wrong sign.", "Doping only moves the Fermi level in the static crystal's bands, which is crude at 10²¹ per cm³. Phonon drag and polarons are left out, and whether the crystal can be so doped or so heated isn't calculated."], "caution": "Some of these results are doubtful; see the notes after them.", "values": {"net_doping_per_cm3": [1e+18, 1e+19, 1e+20, 1e+21], "seebeck_coefficient_microvolt_per_K": {"300 K": [-417, -225, -77, -54], "600 K": [-521, -326, -161, -97], "900 K": [-598, -415, -240, -131]}, "seebeck_coefficient_with_scattering_by_density_of_states_microvolt_per_K": {"300 K": [-366, -180, -45, -11], "600 K": [-454, -259, -84, -4], "900 K": [-505, -312, -127, -14]}, "seebeck_coefficient_by_axis_microvolt_per_K": {"a": {"300 K": [-416, -225, -76, -54], "600 K": [-519, -324, -159, -98], "900 K": [-599, -415, -240, -134]}, "b": {"300 K": [-416, -225, -76, -56], "600 K": [-520, -326, -162, -100], "900 K": [-600, -418, -244, -135]}, "c": {"300 K": [-418, -227, -79, -51], "600 K": [-523, -328, -162, -92], "900 K": [-594, -414, -237, -124]}}, "conductivity_over_relaxation_time_1e18_per_ohm_m_s": {"300 K": [0.05, 0.49, 4.7, 37], "600 K": [0.047, 0.47, 4.5, 36], "900 K": [0.045, 0.43, 4.1, 34]}, "conductivity_over_relaxation_time_by_axis_1e18_per_ohm_m_s": {"a": {"300 K": [0.054, 0.54, 5.0, 39], "600 K": [0.051, 0.5, 4.7, 38], "900 K": [0.047, 0.46, 4.4, 36]}, "b": {"300 K": [0.045, 0.45, 4.2, 35], "600 K": [0.043, 0.42, 4.0, 33], "900 K": [0.041, 0.39, 3.7, 32]}, "c": {"300 K": [0.05, 0.5, 4.8, 38], "600 K": [0.048, 0.48, 4.6, 36], "900 K": [0.046, 0.44, 4.2, 33]}}, "undoped_seebeck_coefficient_microvolt_per_K": {"600 K": -553, "900 K": -423}, "undoped_seebeck_coefficient_with_scattering_by_density_of_states_microvolt_per_K": {"600 K": -885, "900 K": -600}, "undoped_seebeck_coefficient_by_axis_microvolt_per_K": {"a": {"600 K": -623, "900 K": -487}, "b": {"600 K": -547, "900 K": -416}, "c": {"600 K": -491, "900 K": -367}}, "undoped_conductivity_over_relaxation_time_1e18_per_ohm_m_s": {"600 K": 0.00015, "900 K": 0.0091}, "undoped_conductivity_over_relaxation_time_by_axis_1e18_per_ohm_m_s": {"a": {"600 K": 0.00015, "900 K": 0.0093}, "b": {"600 K": 0.00013, "900 K": 0.0084}, "c": {"600 K": 0.00016, "900 K": 0.0098}}, "undoped_carriers_of_each_sign_per_cm3": {"600 K": 2500000000000000.0, "900 K": 1.7e+17}, "fermi_level_above_the_conduction_band_bottom_eV": {"300 K": [-0.06, 0.01, 0.13, 0.38], "600 K": [-0.18, -0.05, 0.11, 0.36], "900 K": [-0.33, -0.15, 0.06, 0.33]}, "conductivity_mass_in_electron_masses": {"300 K": [0.57, 0.57, 0.6, 0.76], "600 K": [0.6, 0.6, 0.63, 0.79], "900 K": [0.65, 0.66, 0.69, 0.84]}, "seebeck_mass_in_electron_masses": {"300 K": [0.55, 0.55, 0.57, 1.8], "600 K": [0.62, 0.63, 0.73, 1.7], "900 K": [0.83, 0.84, 0.97, 1.7]}, "highest_power_factor_over_relaxation_time_1e10_W_per_m_K2_s": {"300 K": 11, "600 K": 33, "900 K": 57}, "doping_at_that_power_factor_per_cm3": {"300 K": 1e+21, "600 K": 1e+21, "900 K": 1e+21}, "seebeck_coefficient_at_that_power_factor_microvolt_per_K": {"300 K": -54, "600 K": -97, "900 K": -131}, "with_a_coefficient_of_at_least_100_microvolt_per_K": {"highest_power_factor_over_relaxation_time_1e10_W_per_m_K2_s": {"300 K": 3.1, "600 K": 33}, "doping_at_that_power_factor_per_cm3": {"300 K": 4e+19, "600 K": 9e+20}, "seebeck_coefficient_at_that_power_factor_microvolt_per_K": {"300 K": -133, "600 K": -101}}, "gap_of_these_bands_eV": 1.08}, "structure": {"cell": {"a": 5.859, "b": 5.975, "c": 8.351}, "sites": [["Mg", "4c", 0.25, 0.25, 0.25], ["Ga", "4e", 0, 0.25, 0.637], ["Rh", "4a", 0, 0, 0], ["O", "8h", 0, 0.0114, 0.2457], ["O", "8i", 0.2409, 0.25, 0.0006]], "relaxed_in": "r²SCAN", "starting_structure": "a calculated one from the Alexandria database"}, "ground_state": {"method": "r²SCAN", "program": "dft", "energy_above_hull_meV_per_atom": 0, "magnetic_order": "none"}, "notes_on_the_results": {"notes": ["The undoped crystal's own electrons and holes change the coefficient by 10 μV/K or more up to 10¹⁸ per cm³ at 900 K, and the second set's often at heavier doping and lower temperature too. Those values hang on the gap, and on giving electrons and holes the same relaxation time. r²SCAN usually makes a gap too narrow. HSE06 gives these bands a gap of 2.60 eV.", "The bands have a gap of 1.08 eV, against a gap of 1.06 eV without spin–orbit coupling.", "Within 0.3 eV of their bottom, the conduction bands have minima at the zone-boundary point k = (0, 0, 1) (one valley) and at the zone-boundary point k = (0.5, 0.5, 0) (2 valleys, shared by 2 bands, 0.27 eV higher). Here k is in the reciprocal axes of the conventional cell. Valleys with a barrier of under 15 meV between them count as one.", "The undoped values hang on the gap, and the coefficient above all on the assumption that electrons and holes have the same relaxation time. At 600 K they hold only for a perfect crystal, since a real one's defects can outnumber so few carriers. At 600 K the coefficient can be tens of μV/K off, since the sums count no state over 18 kT from the Fermi level. At 300 K the gap is too wide for the sums to give them.", "The highest power factor is sought among the dopings of 10¹⁷ to 10²¹ per cm³ that give the coefficient the carriers' own sign, and leave the Fermi level within 0.5 eV of the gap. At 600 and 900 K it is still rising at one of those limits. At 300 and 600 K its coefficient is under 100 μV/K in size, so the carriers' own conduction of heat would leave a poor thermoelectric.", "The remaining notes are on the crystal's structure and ground state.", "In our tests on compounds of Rh, Ir, Pd, Pt or Au with oxygen or a halogen, so narrow a gap in r²SCAN was typically 45 to 65% narrower than HSE06's, which may itself be too wide."]}, "run_times": {"this_property": ["r²SCAN+SOC single point with band energies, 3 runs (14 atoms, 4×4×4 k-mesh): from 9 s (bands at 21 k-points) to 19 s (bands at 69 k-points) on 16 vCPUs (AMD EPYC), summing to 42 s.", "BoltzTraP2, band interpolation and Boltzmann transport (14 atoms, 8 bands, 124 irreducible k-points): 5 s on 4 vCPUs (AMD EPYC).", "BoltzTraP2, band interpolation and search for valleys (14 atoms, 8 bands, 124 irreducible k-points): 2 s on 4 vCPUs (AMD EPYC).", "Together these used 12 vCPU-minutes."]}}